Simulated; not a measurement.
{"formula": "HfNiPdSn", "space_group": "F-43m", "property": "relaxed structure and formation energy", "method": {"name": "r²SCAN", "program": "dft", "known_error": "On alloys and other crystals with few anions or none in our tests, it missed measured formation enthalpies by 0.05 eV per atom and volumes by 1.5% on average. Its competing phases and elements may have used any of our builds. Put on one zero, their energies agreed within 0.13 meV per atom in nine of ten, but about one magnetic run in fifty ended in another state."}, "notes": ["A learned potential took the relaxation's first steps, and DFT finished it. No distortion of lower symmetry was looked for, except any that an order of spins or orbitals brings, so the crystal may be unstable against one.", "The values with spin–orbit coupling rest on a further run, with no atom moved. All the others leave it out.", "The hull is built from a list of measured and predicted phases of these elements, in the same method. Most of those were relaxed by a learned potential and then loosely by DFT, which in a few left the potential's cell as it was.", "In our tests the cohesive energies of 22 transition metals missed by 0.4 eV per atom on average, and a compound carries its elements' errors in proportion.", "The states at the Fermi level are averaged over about 0.1 eV.", "Our list of phases has no other structure of this formula, so none was compared.", "r²SCAN puts grey tin, the reference for Sn, about 0.1 eV per atom too far below white tin, the metal (against the real difference in Mehl et al., arXiv:2010.07168). So a metal's formation energy can be about 0.1 eV too high for each Sn atom, as our fit to measured intermetallics also finds, with a wide scatter. That changes its energy above the hull only where elemental Sn is a competing phase."], "structure": {"cell": {"a": 6.41}, "sites": [["Hf", "4a", 0, 0, 0], ["Ni", "4c", 0.25, 0.25, 0.25], ["Pd", "4d", 0.75, 0.75, 0.75], ["Sn", "4b", 0.5, 0.5, 0.5]], "relaxed_in": "r²SCAN", "before_relaxation": {"source": "a calculated one from the Alexandria database", "space_group": "F-43m", "cell": {"a": 6.463}, "sites": [["Hf", "4a", 0, 0, 0], ["Ni", "4c", 0.25, 0.25, 0.25], ["Pd", "4d", 0.75, 0.75, 0.75], ["Sn", "4b", 0.5, 0.5, 0.5]]}}, "values": {"formation_energy_eV_per_atom": -0.551, "energy_above_hull_meV_per_atom": 124, "cohesive_energy_eV_per_atom": 5.15, "band_gap_eV": 0.0, "states_at_fermi_level_per_eV_per_atom": 0.43, "unenhanced_sommerfeld_coefficient_mJ_per_K2_per_mol_of_atoms": 1.0, "density_g_per_cm3": 11.66, "volume_Å3_per_atom": 16.46, "magnetic_order": "none", "formation_energy_with_spin_orbit_eV_per_atom": -0.548, "band_gap_with_spin_orbit_eV": 0.0, "states_at_fermi_level_with_spin_orbit_per_eV_per_atom": 0.43, "dimensions_of_bonding": 3, "is_polar": false, "nearest_neighbours_Å": {"Hf–Ni": 2.78, "Hf–Pd": 2.78, "Ni–Sn": 2.78}, "neighbours": {"Hf": "4 Pd at 2.78 Å, 4 Ni at 2.78 Å and 6 Sn at 3.21 Å", "Ni": "4 Hf at 2.78 Å, 4 Sn at 2.78 Å and 6 Pd at 3.21 Å", "Pd": "4 Hf at 2.78 Å, 4 Sn at 2.78 Å and 6 Ni at 3.21 Å", "Sn": "4 Ni at 2.78 Å, 4 Pd at 2.78 Å and 6 Hf at 3.21 Å"}, "lowest_mixture_of_other_formulas": [{"formula": "HfNiSn", "space_group": "F-43m", "share_of_atoms": 0.5, "formation_energy_eV_per_atom": -0.681, "structure_is_from": "the Materials Project"}, {"formula": "HfPd3", "space_group": "P6_3/mmc", "share_of_atoms": 0.222, "formation_energy_eV_per_atom": -0.881, "structure_is_from": "the Materials Project"}, {"formula": "PdSn", "space_group": "Pnma", "share_of_atoms": 0.167, "formation_energy_eV_per_atom": -0.503, "structure_is_from": "the Materials Project"}, {"formula": "HfNi3", "space_group": "R-3m", "share_of_atoms": 0.111, "formation_energy_eV_per_atom": -0.498, "structure_is_from": "the Materials Project"}], "energy_above_that_mixture_meV_per_atom": 124}, "notes_on_the_results": {"notes": ["The formation energy is relative to hcp Hf, ferromagnetic fcc Ni, fcc Pd (ferromagnetic in r²SCAN, unlike the real metal; the moments lower that metal by about 10 meV per Pd atom) and grey Sn.", "No lower state came from starting with parallel or opposed spins."]}, "run_times": {"relaxation_and_ground_state": ["The learned potential PET-OMat, first guess at the structure, which DFT may not use (4 atoms): 10 s on 4 vCPUs (AMD EPYC).", "r²SCAN single point, 7 runs: from 6 s (4 atoms, 8×8×8 k-mesh, light settings) to 20 s (8 atoms, 256 k-points, spin-polarised, light settings) on 4 vCPUs, summing to 79 s.", "r²SCAN relaxation, 2 runs (4 atoms, 4 steps): 8 s (8×8×8 k-mesh) and 29 s (15×15×15 k-mesh) on 4 vCPUs.", "r²SCAN single point with band energies (4 atoms, 9×9×9 k-mesh, bands at 132 k-points): 16 s on 4 vCPUs (Intel Xeon).", "r²SCAN single point with density of states (4 atoms, 13×13×13 k-mesh): 18 s on 4 vCPUs (Intel Xeon).", "r²SCAN+SOC single point with density of states (4 atoms, 13×13×13 k-mesh): 14 s on 16 vCPUs (AMD EPYC).", "Together these used 14 vCPU-minutes."]}}